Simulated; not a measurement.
{"formula": "Ca(AsF6)2", "space_group": "I-42d", "property": "spin–orbit splittings at the band edges", "method": {"name": "r²SCAN with spin–orbit coupling", "program": "dft", "known_error": "In our tests on 11 semiconductors with no atom heavier than tellurium, r²SCAN's split-off energies were typically 5% under the measured ones (in Carrier and Wei, arXiv:cond-mat/0403409), while its gaps are usually too narrow, and its spin splittings have had only one test against measurement (Sakano et al., arXiv:1205.3005)."}, "notes": ["The bands, and so the gap, were made self-consistent with spin–orbit coupling, with no atom moved.", "Coordinates of k are in the reciprocal axes of the conventional cell.", "The remaining notes are on the crystal's structure and ground state.", "The gap of a halide in r²SCAN is typically 25 to 35% too narrow, by our tests."], "caution": "The crystal's structure or ground state is in some doubt; see the notes after the results.", "structure": {"cell": {"a": 7.779, "c": 15.618}, "sites": [["Ca", "4a", 0, 0, 0], ["As", "8c", 0, 0, 0.2197], ["F", "16e", 0.0413, 0.1459, 0.8643], ["F", "16e", 0.0454, 0.1538, 0.7069], ["F", "16e", 0.063, 0.2186, 0.2165]], "relaxed_in": "r²SCAN", "starting_structure": "a guess, made by putting other elements into another crystal's structure, and relaxing or resizing it with learned potentials"}, "values": {"r²SCAN_gap_without_the_coupling_eV": 6.63, "r²SCAN_gap_with_the_coupling_eV": 6.63, "valence_top_at": "zone-boundary point k = (0.5, 0, 0.5)", "conduction_bottom_at": "Γ", "valence_spin_splitting_meV": 0, "valence_spin_splitting_coefficient_α_eV_Å": "under 0.05", "conduction_spin_splitting_meV": 0, "conduction_spin_splitting_coefficient_α_eV_Å": "under 0.05"}, "ground_state": {"method": "r²SCAN", "program": "dft", "energy_above_hull_meV_per_atom": 0, "magnetic_order": "none"}, "notes_on_the_results": {"notes": ["Without the coupling, neither edge is a threefold level that lies clear of the other bands, so no split-off energy is given.", "Spins at the valence edge: the band's two branches lie within 1 meV of each other. Near the zone-boundary point k = (0.5, 0, 0.5) they have no splitting that is linear in k, or one with a coefficient under 0.05 eV Å. The fit gives about 0.008, which is too small to be resolved here.", "Spins at the conduction edge: the band's two branches lie within 1 meV of each other. Near Γ they have no splitting that is linear in k, or one with a coefficient under 0.05 eV Å.", "The remaining notes are on the crystal's structure and ground state.", "Learned potentials relaxed some other structures of this formula and put them higher, and DFT didn't calculate them, so one may still be lower."]}, "run_times": {"this_property": ["r²SCAN+SOC single point with band energies (30 atoms, 16 k-points, with a search for the band edges over many further k-points): 88 s on 16 vCPUs (AMD EPYC)."]}}